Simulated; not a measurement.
{"reaction": "[Cu(H₂O)₄]⁺ + SO₄²⁻ ⇌ [Cu(SO₄)(H₂O)₂]⁻ + 2 H₂O", "what": "Binding of SO₄²⁻, to give Cu(I) with 1 × sulfate, at a net charge of −1", "ligand": {"name": "sulfate", "as_a_neutral_molecule": "H₂SO₄", "SMILES_without_its_movable_protons,_and_with_its_donors_numbered": "[O-:1]S([O-:2])(=[O:3])=[O:4]"}, "about": "An equilibrium in water at 25 °C and infinite dilution, of the sort that decides what wet etches, cleans and polishes dissolve and keep in solution. A complex here has one central atom, and is given in its lowest form found, with whatever number of bound waters that has. Ions and ligands are crossed to fill series, so many of these species would really precipitate, polymerise or react further, or form too slowly to be seen, and none of that is considered.", "series": ["Binding of SO₄²⁻, to give M(I) with 1 × sulfate, at a net charge of −1", "Binding of L, with a charge of −2, to give Cu(I) with 1 × L, at a net charge of −1", "Binding of SO₄²⁻, to give Cu(I) with n × sulfate, at a net charge of +1 − 2n"], "method": {"solvent": "There are two models of the water, both inside a continuum. The fuller one gives each solute 12 explicit outer waters, beyond any that are bound to its centre. The other has no outer waters. The continuum has no hydrogen bonds, and hydrates small or highly charged ions too weakly, so without outer waters a reaction that neutralises charge is often too favourable by many powers of ten.", "structures": "The learned potential OrbMol-v2, with a cheap continuum and corrections from DFT, searched the number of bound waters, the donors, the protons' places, the shape and the conformation. The lowest forms were then relaxed in B3LYP-D4 by PySCF, in C-PCM water with SMD's radii, with def2-SVP on H to F, def2-TZVP on heavier atoms (less the main groups' f functions), and diffuse functions on N, chalcogens and halogens. They were ranked by their free energy in ωB97M-V, the main method, less 8 kJ/mol for each bound water, which is our estimate of its gain from outer waters. The lowest was given outer waters, as were any close second and any likely form with one or two more bound waters, which may last only among outer ones. The lowest of those was then taken, by that method and the potential's vibrations, or by DFT's own where those were in doubt. It's used in every method. The model with no outer waters uses the form from which that cluster was begun, which needn't be its own lowest. Except under its clusters, a species is described below as it is with no outer waters.", "outer_waters": "The learned potential searched about 250 arrangements of the outer waters on that form, and B3LYP-D4 relaxed the whole of the likeliest cluster in which the solute keeps its protons and ligands. Its vibrations are from one-sided differences of DFT's forces, less the potential's estimate of their anharmonic error. A solute X has the chemical potential of X(H₂O)₁₂, less that of (H₂O)₁₂ at a twelfth of the liquid's concentration. One minimum so stands for the liquid's many arrangements. Bound waters may come off as it relaxes, which leaves more than 12 outer ones, and those further ones are subtracted at water's own chemical potential. The solute's conformation isn't searched again among the waters, so it may keep an inner hydrogen bond that they would really open. A free ligand, or an ion with only water's ligands, usually has the mean of two or three independent searches. Any CCSD(T) value with outer waters is ωB97M-V's, plus what CCSD(T) changes in the reaction without them, in which each proton is for this counted as H₃O⁺ less H₂O. There is none if a species has another form among the waters.", "free_energies": "All methods share the terms for nuclear motion: a rigid rotor with B3LYP-D4's unscaled harmonic vibrations, from differences of its forces, with Grimme's free-rotor entropy for modes under about 100 cm⁻¹. Small imaginary wavenumbers, which waters' nearly free turns often give, count as real. The terms include the spin's multiplicity and the symmetry number, which for a complex and its clusters is that of its donors on the nearest ideal polyhedron, halved if it's chiral and its ligand isn't. A linear complex has the whole molecule's, if that is larger. Other forms, conformers and orbital degeneracy aren't counted. Solutes are at 1 mol/L, and water is the pure liquid.", "energies": "Final energies are single points by PySCF, in the def2-TZVPD basis with density fitting, in SMD's continuum of water at 25 °C, with SMD18's radii for Br and I and at least 2 Å for each metal. Elements past Kr have def2's scalar-relativistic core potentials, and there is no other relativity, no spin–orbit coupling and no counterpoise correction. The second continuum is C-PCM, with 1.2 times the van der Waals radii (1.32 Å for H, and at least 2.4 Å for metals) and no surface tensions. The values in a vacuum are on the same structures. There most ions with two or more negative charges don't bind their last electrons, which only the basis holds in. CCSD(T) is a composite estimate of its basis limit in a vacuum, with ωB97M-V's solvation energy added: Hartree–Fock in quadruple zeta, MP2's correlation extrapolated from triple and quadruple zeta (both by PySCF), and Psi4's DLPNO-CCSD(T) less its local MP2 in triple zeta, with its normal cut-offs, but for a tight one on pairs and looser ones on triples. The bases are jun-cc-pV(n+d)Z for H, B to F and Al to Cl, cc-pwCVnZ for the d block, and aug-cc-pwCVnZ less its highest diffuse shell for the heavier p block, with core potentials from Cu on. The d block's outer cores and the heavier p block's d shells are correlated, and other cores are frozen. On 14 small reactions of ours, the local approximation was 0.014 eV (0.6% of their mean size) from canonical CCSD(T) on average, and at most 0.04 eV (3%), and bound every complex a little too weakly.", "water": "With outer waters, a water molecule's chemical potential is the step from (H₂O)₁₂ to (H₂O)₁₃, by the means of about 16 searches of each. Without them, it's that of one molecule in the continuum, at 55.34 mol/L.", "properties": "Charges, spins and Wiberg's bond orders are of ωB97M-V's orbitals in SMD, in intrinsic atomic orbitals that are built on the free atoms' Hartree–Fock orbitals. The frontier levels are that calculation's too, where the lowest empty one is often a diffuse state, and the dipole is about the centre of mass.", "tests": "Of 464 species that were searched again with twice the starts, 13 came out over 14 kJ/mol lower with outer waters, which is 2.5 powers of ten in a constant, and 13 as much higher. The largest fall was 25 kJ/mol. Of 925 searches of outer waters on ions that had several, 1 ended over 25 kJ/mol above their middle one, or the lower of two. Such a stray is left out, but wouldn't be noticed in a complex with a ligand, which nearly always has only one. In 189 reactions with no outer waters, ωB97M-V/def2-QZVPPD was 2.9 kJ/mol from the main method on average (4.2% of their free energies' mean size). In 189 reactions with no outer waters, ωB97M-V by Psi4 was 0.9 kJ/mol from the main method on average (1.3% of their free energies' mean size).", "runs": "The runs below include those on rival forms, whose warnings needn't apply to the forms that are used."}, "results": [{"model": "with 12 outer waters", "equation": "[Cu(H₂O)₄]⁺ + SO₄²⁻ ⇌ [Cu(SO₄)(H₂O)₂]⁻ + 2 H₂O", "known_error": "Against 553 binding constants that were measured, or follow from measured constants, ωB97M-V's values with 12 outer waters were 2.5 powers of ten off on average (50% of their mean size), with a mean error of +1.8. The other methods' average misses were: PBE0-D3(BJ) 3.3, r²SCAN-D4 2.9, CCSD(T) 2.5 (on 131). Between like-charged cases that differ only in the ion or the ligand, the 2741 changes were off by 67% of their measured mean size, and 92% of the 1754 of a power of ten or more had the right sign. Within one oxidation state, the 2708 changes were off by 67% of their measured mean size, and 92% of the 1736 of a power of ten or more had the right sign. The check of ωB97M-V, whose marks were 2 powers of ten, 50% and 85%, was missed. For the 270 with a ligand that we class, like this one, as binding by one donor, the mean error was +0.3, with a standard deviation of 1.9. For the 7 with this case's charges, the mean error was +0.3, with a standard deviation of 2.8. For the 5 with this ion, the mean error was −1.1, with a standard deviation of 1.3. For the 24 with this ligand, the mean error was +0.9, with a standard deviation of 1.7.", "scatter": "Independent searches of one solute's outer waters scatter by about 6 kJ/mol, which here is a standard deviation of about 1.4 in the value.", "log₁₀ K of binding": {"ωB97M-V": 2.3, "PBE0-D3(BJ)": 4.1, "r²SCAN-D4": 3.7}, "agreement": "The 3 methods agree in sign, and span 1.8, or 78% of ωB97M-V's value. They share the structures and the model of the water, whose errors aren't in that spread."}, {"model": "with no outer waters", "equation": "[Cu(H₂O)₄]⁺ + SO₄²⁻ ⇌ [Cu(SO₄)(H₂O)₃]⁻ + H₂O", "known_error": "Against 553 binding constants that were measured, or follow from measured constants, ωB97M-V's values with no outer waters were 9.3 powers of ten off on average (185% of their mean size), with a mean error of +9.3. The other methods' average misses were: PBE0-D3(BJ) 10.0, r²SCAN-D4 10.1, LC-ωPBE-D3(BJ) 10.4, CCSD(T) 9.1 (on 188). Between like-charged cases that differ only in the ion or the ligand, the 2741 changes were off by 121% of their measured mean size, and 93% of the 1754 of a power of ten or more had the right sign. Within one oxidation state, the 2708 changes were off by 120% of their measured mean size, and 93% of the 1736 of a power of ten or more had the right sign. The check of ωB97M-V, whose marks were 2 powers of ten, 50% and 85%, was missed. For the 270 with a ligand that we class, like this one, as binding by one donor, the mean error was +6.9, with a standard deviation of 5.1. For the 7 with this case's charges, the mean error was +9.1, with a standard deviation of 3.3. For the 5 with this ion, the mean error was +1.9, with a standard deviation of 2.8. For the 24 with this ligand, the mean error was +8.6, with a standard deviation of 3.5.", "log₁₀ K of binding": {"ωB97M-V": 6.6, "PBE0-D3(BJ)": 7.5, "r²SCAN-D4": 9.1, "LC-ωPBE-D3(BJ)": 6.8, "CCSD(T)": 7.5}, "agreement": "The 5 methods agree in sign, and span 2.5, or 38% of ωB97M-V's value. They share the structures and the model of the water, whose errors aren't in that spread.", "in_another_continuum": {"ωB97M-V in C-PCM": 10.1}}], "free_energy's_parts_kJ_per_mol": {"ωB97M-V energy in a vacuum": -910.6, "ωB97M-V SMD solvation": 847.0, "B3LYP-D4 nuclear motion, with spin and symmetry": 25.9, "total with no outer waters": -37.7, "ωB97M-V change to the model with outer waters": 24.3, "total with 12 outer waters": -13.3}, "species": [{"species": "[Cu(H₂O)₄]⁺", "spin": "singlet", "coordination_number": 4, "shape": "tetrahedral", "bonds_to_the_centre": [{"donor": "H₂O", "B3LYP-D4_lengths_Å": [2.13, 2.135, 2.158, 2.171], "ωB97M-V_bond_orders": [0.12, 0.11, 0.1, 0.1]}], "ωB97M-V_charges_e": {"Cu": 0.76, "H₂O, on average": 0.06}, "most_positive_proton": {"on": "O", "ωB97M-V_charge_e": 0.43, "B3LYP-D4_bond_length_Å": 0.97}, "ωB97M-V_levels_eV": {"highest filled": -8.526, "lowest empty": 0.333}, "ωB97M-V_dipole_D": 4.19, "ωB97M-V_SMD_solvation_energy_kJ_per_mol": -285.2, "CCSD_T1_diagnostic": 0.0129, "B3LYP-D4_zero_point_energy_kJ_per_mol": 247.7, "B3LYP-D4_symmetric_stretch_of_the_bonds_to_the_centre_cm⁻¹": 277, "symmetry_number": 12, "searched": {"relaxations by the learned potential": 264, "constitutions ranked by DFT": 9, "forms that DFT began to relax": 6}, "other_forms": [{"form": "[Cu(H₂O)₃]⁺", "spin": "singlet", "shape": "T-shaped", "donors": {"H₂O": 3}, "free_energy_above_it_with_no_outer_waters_kJ_per_mol": {"ωB97M-V": -3.2, "PBE0-D3(BJ)": -3.8, "r²SCAN-D4": -4.4, "LC-ωPBE-D3(BJ)": -6.5}}, {"form": "[Cu(H₂O)₂]⁺", "spin": "singlet", "shape": "linear", "donors": {"H₂O": 2}, "free_energy_above_it_with_no_outer_waters_kJ_per_mol": {"ωB97M-V": -0.9, "PBE0-D3(BJ)": -2.3, "r²SCAN-D4": 0.8, "LC-ωPBE-D3(BJ)": -6.2}}], "forms_compared_with_outer_waters": {"about": "Each is from its own search, and as DFT left it. Their free energies are by ωB97M-V and the learned potential's vibrations, and are unsure by about 10 kJ/mol. ", "forms": [{"form": "[Cu(H₂O)₄]⁺", "spin": "singlet", "shape": "tetrahedral", "donors": {"H₂O": 4}, "free_energy_kJ_per_mol": 0}, {"form": "[Cu(H₂O)₃]⁺", "spin": "singlet", "shape": "trigonal planar", "donors": {"H₂O": 3}, "free_energy_kJ_per_mol": 6}]}, "its_clusters_with_outer_waters": [{"hydrogen_bonds_given_to_the_outer_waters": 8, "hydrogen_bonds_taken_from_them": 4, "ωB97M-V_charge_on_them_e": 0.31, "B3LYP-D4_bonds_to_the_centre_Å": {"H₂O": [2.062, 2.175, 2.176, 2.201]}, "ωB97M-V_chemical_potential_less_that_with_no_outer_waters_kJ_per_mol": -1.8}, {"hydrogen_bonds_given_to_the_outer_waters": 8, "hydrogen_bonds_taken_from_them": 4, "ωB97M-V_charge_on_them_e": 0.32, "B3LYP-D4_bonds_to_the_centre_Å": {"H₂O": [2.064, 2.183, 2.183, 2.208]}, "ωB97M-V_chemical_potential_less_that_with_no_outer_waters_kJ_per_mol": -3.8}]}, {"species": "SO₄²⁻", "spin": "singlet", "ωB97M-V_most_negative_donor's_charge_e": -1.14, "ωB97M-V_levels_eV": {"highest filled": -9.054, "lowest empty": 1.174}, "ωB97M-V_dipole_D": 0.01, "ωB97M-V_SMD_solvation_energy_kJ_per_mol": -984.4, "CCSD_T1_diagnostic": 0.0166, "B3LYP-D4_zero_point_energy_kJ_per_mol": 39.5, "symmetry_number": 12, "searched": {"relaxations by the learned potential": 176, "constitutions ranked by DFT": 1, "forms that DFT began to relax": 1}, "its_clusters_with_outer_waters": [{"hydrogen_bonds_given_to_the_outer_waters": 0, "hydrogen_bonds_taken_from_them": 10, "ωB97M-V_charge_on_them_e": -0.57, "ωB97M-V_chemical_potential_less_that_with_no_outer_waters_kJ_per_mol": -30.4}, {"hydrogen_bonds_given_to_the_outer_waters": 0, "hydrogen_bonds_taken_from_them": 9, "ωB97M-V_charge_on_them_e": -0.55, "ωB97M-V_chemical_potential_less_that_with_no_outer_waters_kJ_per_mol": -24.2}, {"hydrogen_bonds_given_to_the_outer_waters": 0, "hydrogen_bonds_taken_from_them": 10, "ωB97M-V_charge_on_them_e": -0.57, "ωB97M-V_chemical_potential_less_that_with_no_outer_waters_kJ_per_mol": -30.1}]}, {"species": "[Cu(SO₄)(H₂O)₃]⁻", "spin": "singlet", "coordination_number": 4, "shape": "irregular, and nearest to tetrahedral", "opposite_each_other": ["H₂O and sulfuryl O of SO₄"], "bonds_to_the_centre": [{"donor": "sulfuryl O of SO₄", "B3LYP-D4_lengths_Å": [1.998], "ωB97M-V_bond_orders": [0.18]}, {"donor": "H₂O", "B3LYP-D4_lengths_Å": [2.026, 2.345, 2.385], "ωB97M-V_bond_orders": [0.15, 0.06, 0.06]}], "ωB97M-V_charges_e": {"Cu": 0.73, "SO₄": -1.72, "H₂O, on average": -0.0}, "most_positive_proton": {"on": "O", "ωB97M-V_charge_e": 0.436, "B3LYP-D4_bond_length_Å": 0.971}, "ωB97M-V_levels_eV": {"highest filled": -8.14, "lowest empty": 0.601}, "ωB97M-V_dipole_D": 19.3, "ωB97M-V_SMD_solvation_energy_kJ_per_mol": -391.8, "CCSD_T1_diagnostic": 0.0163, "B3LYP-D4_zero_point_energy_kJ_per_mol": 234.4, "symmetry_number": 3, "searched": {"relaxations by the learned potential": 660, "constitutions ranked by DFT": 35, "forms that DFT began to relax": 13}, "other_forms": [{"form": "[Cu(SO₄)(H₂O)₂]⁻", "spin": "singlet", "shape": "T-shaped", "donors": {"sulfuryl O of SO₄": 1, "H₂O": 2}, "free_energy_above_it_with_no_outer_waters_kJ_per_mol": {"ωB97M-V": -4.2, "PBE0-D3(BJ)": -4.3, "r²SCAN-D4": -1.9, "LC-ωPBE-D3(BJ)": -7.7}}, {"form": "[Cu(SO₄)(H₂O)]⁻", "spin": "singlet", "shape": "linear", "donors": {"sulfuryl O of SO₄": 1, "H₂O": 1}, "free_energy_above_it_with_no_outer_waters_kJ_per_mol": {"ωB97M-V": -5.6, "PBE0-D3(BJ)": -5.2, "r²SCAN-D4": 1.0, "LC-ωPBE-D3(BJ)": -11.9}}], "B3LYP-D4_harmonic_wavenumbers_cm⁻¹": "17 38 51 56 63 92 114 137 149 191 208 245 311 326 343 410 419 422 439 461 561 574 586 605 812 842 934 992 1039 1112 1584 1589 1592 3326 3338 3754 3814 3818 3822", "B3LYP-D4_atoms_Å": "Cu 0.000 0.000 0.000; O 1.933 0.071 0.499; S 2.912 0.843 -0.359; O 4.249 0.742 0.245; O 2.903 0.254 -1.728; O 2.464 2.262 -0.424; O 0.334 -0.409 -2.284; O -1.895 -0.651 0.298; O -0.242 2.338 -0.400; H -0.076 0.303 -2.798; H 1.293 -0.167 -2.226; H -2.216 -0.562 1.210; H -2.552 -0.187 -0.246; H 0.744 2.440 -0.401; H -0.538 2.760 0.421", "its_clusters_with_outer_waters": [{"its_form_in_this_cluster": {"form": "[Cu(SO₄)(H₂O)₂]⁻", "spin": "singlet", "shape": "T-shaped", "donors": {"sulfuryl O of SO₄": 1, "H₂O": 2}}, "hydrogen_bonds_given_to_the_outer_waters": 3, "hydrogen_bonds_taken_from_them": 8, "ωB97M-V_charge_on_them_e": -0.18, "B3LYP-D4_bonds_to_the_centre_Å": {"sulfuryl O of SO₄": [1.944], "H₂O": [1.94, 2.346]}, "ωB97M-V_chemical_potential_less_that_with_no_outer_waters_kJ_per_mol": -15.8}], "the_first_cluster's_B3LYP-D4_atoms_Å": "Cu 0.000 0.000 0.000; O 1.925 0.099 -0.254; S 2.654 1.220 -0.954; O 4.084 0.865 -1.009; O 2.101 1.351 -2.332; O 2.450 2.481 -0.212; O -0.580 0.606 -2.191; O -1.735 -0.343 0.797; O -0.068 3.611 0.317; H -1.071 1.444 -1.993; H 0.319 0.882 -2.461; H -1.812 0.008 1.727; H -2.472 0.069 0.266; H 0.795 3.211 0.077; H -0.199 3.358 1.258; O 5.483 -0.102 1.193; H 5.940 -0.901 0.891; H 5.029 0.246 0.393; O 4.647 -1.479 -2.533; H 3.912 -1.374 -3.175; H 4.537 -0.697 -1.954; O -2.725 -0.938 -2.893; H -2.605 -1.850 -2.588; H -1.851 -0.504 -2.752; O -1.947 2.856 -1.480; H -1.297 3.153 -0.791; H -1.777 3.424 -2.269; O -1.779 0.598 3.298; H -1.206 1.405 3.246; H -2.649 0.921 3.580; O 1.476 3.843 -3.352; H 1.716 2.958 -2.994; H 2.013 3.945 -4.151; O 2.967 -0.543 2.323; H 3.916 -0.486 2.068; H 2.513 -0.464 1.459; O -1.197 4.324 -3.684; H -1.493 3.903 -4.505; H -0.228 4.127 -3.629; O -3.615 0.736 -0.804; H -3.455 0.121 -1.555; H -3.134 1.554 -1.063; O 2.441 2.181 2.613; H 2.500 2.365 1.651; H 2.628 1.215 2.670; O 2.371 -0.800 -4.094; H 2.253 -0.008 -3.524; H 2.579 -0.446 -4.972; O -0.153 2.758 2.988; H -0.220 3.452 3.661; H 0.816 2.521 2.940"}], "run_times": ["a search by a learned potential (OrbMol-v2, with a cheap continuum), with single points by B3LYP-D4 in C-PCM water in PySCF, 3 runs (3 to 16 atoms): 18 to 95 s each on 8 vCPUs (AMD EPYC).", "relaxation of the likeliest forms by B3LYP-D4 in C-PCM water, in PySCF, 3 runs (3 to 13 atoms): 17 to 305 s each on 4 vCPUs (AMD EPYC).", "a search by a learned potential (OrbMol-v2, with a cheap continuum), with single points and forces by B3LYP-D4 in C-PCM water in PySCF (13 atoms): 83 s on 8 vCPUs (AMD EPYC).", "vibrations by B3LYP-D4 in C-PCM water, in PySCF, 6 runs (3 to 13 atoms): 5 to 208 s each on 4 vCPUs (AMD EPYC, Intel Xeon).", "def2-TZVPD single points in PySCF, in four functionals in SMD water, and in ωB97M-V also in C-PCM and a vacuum, 10 runs (3 to 15 atoms): 11 to 439 s each on 4 vCPUs (AMD EPYC).", "a search of outer waters by a learned potential (OrbMol-v2, with a cheap continuum), 9 runs (41 to 51 atoms): 529 to 1,061 s each on 32 vCPUs (AMD EPYC, Intel Xeon).", "relaxation with outer waters by B3LYP-D4 in C-PCM water, in PySCF, 9 runs (41 to 51 atoms): 387 to 1,309 s each on 16 vCPUs (AMD EPYC, Intel Xeon).", "def2-TZVPD single points in PySCF, in three functionals in SMD water, 9 runs (41 to 51 atoms): 486 to 1,399 s each on 16 vCPUs (AMD EPYC, Intel Xeon).", "vibrations with outer waters by B3LYP-D4 in C-PCM water, in PySCF, 9 runs (41 to 51 atoms): 1,102 to 2,487 s each on 32 vCPUs (AMD EPYC).", "a search by a learned potential (OrbMol-v2, with a cheap continuum), with single points by B3LYP-D4 in C-PCM water in PySCF (12 atoms): 100 s on 16 vCPUs (AMD EPYC).", "relaxation of the likeliest forms by B3LYP-D4 in C-PCM water, in PySCF, 3 runs (9 to 15 atoms): 47 to 474 s each on 8 vCPUs (AMD EPYC).", "a search by a learned potential (OrbMol-v2, with a cheap continuum), with single points and forces by B3LYP-D4 in C-PCM water in PySCF, 2 runs (12 to 15 atoms): 110 to 280 s each on 16 vCPUs (AMD EPYC, Intel Xeon).", "vibrations by B3LYP-D4 in C-PCM water, in PySCF, 2 runs (12 to 15 atoms): 102 to 221 s each on 16 vCPUs (AMD EPYC)."]}